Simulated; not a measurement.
{"formula": "Fe3(PO4)2·4H2O", "space_group": "P2_1/c", "property": "orbital make-up of the electronic states", "method": {"name": "r²SCAN+U (U = 2.5 eV on Fe), with Löwdin's projections of the states", "program": "our DFT code", "known_error": "In our tests on eleven compounds of Cr to Ni, VASP's U, which acts on other orbitals than our DFT code's, gave the d states 1 to 9 points more of the valence edge, in one made the lowest empty state another band's, and moved the d states' centre up by up to 0.4 eV and the anion's p down by up to 0.6 in the five where those were compared, while another choice of orbitals often changes a share by 10 to 60% of itself."}, "notes": ["Our DFT code projects the states on free atoms' orbitals, made orthogonal by Löwdin's method, and our own script averages over energy, so counts and shares are approximate.", "A shell's centre is the mean energy of the middle 80% of its filled states, over all its element's atoms, and its marks are the means around their 10% and 90% points. Its count includes its share of the bonds, so a formally empty shell has one too.", "What a shell has below the lowest energy that is counted, as in the 2s bands of N, O and F, is left out, so its count can be short.", "Energies are from the valence-band top, and states are counted down to −12 eV. A shell may have gaps between its marks, so its centre is a mean and needn't be a level. Weight in a distant band can pull a mark far out, and the centre too.", "The U lowers the filled states of the shell that it acts on and raises the empty ones, so these figures depend on its size.", "The shares of the highest filled and the lowest empty state are means over any states that are degenerate with them. Those within 0.3 eV can differ, since a flatter band nearby can outweigh that state.", "The rest of the states lies in shells that aren't named, such as most elements' outer s, or in no orbital, as between the atoms. At the lowest empty state it is so large that the named shells are a poor description. Most metals' empty p shells aren't projected on, so their neighbours' counts and shares take in part of that weight.", "The remaining notes are on the crystal's structure and ground state.", "In our tests on oxides, the gap in r²SCAN with a U missed measured ones by 0.5 eV on average, and was about as often too wide as too narrow.", "r²SCAN+U can choose the wrong magnetic order, or give one to a crystal that really has none."], "caution": "The crystal's structure or ground state is in some doubt; see the notes after the results.", "structure": {"cell": {"a": 9.263, "b": 4.682, "c": 10.545, "beta": 100.67}, "sites": [["Fe", "2a", 0, 0, 0], ["Fe", "4e", 0.3302, 0.0743, 0.1719], ["H", "4e", 0.0581, 0.0677, 0.6458], ["H", "4e", 0.0906, 0.2119, 0.2626], ["H", "4e", 0.3872, 0.5627, 0.3291], ["H", "4e", 0.4444, 0.2105, 0.908], ["P", "4e", 0.2377, 0.5339, 0.9512], ["O", "4e", 0.0979, 0.1504, 0.4073], ["O", "4e", 0.1006, 0.2433, 0.17], ["O", "4e", 0.1993, 0.71, 0.5313], ["O", "4e", 0.2901, 0.6438, 0.8291], ["O", "4e", 0.3589, 0.1462, 0.533], ["O", "4e", 0.4525, 0.1071, 0.8279]], "relaxed_in": "r²SCAN+U (U = 2.5 eV on Fe)", "starting_structure": "a measured one from the Crystallography Open Database"}, "values": {"filled_shells": {"Fe 3d": {"electrons_per_atom": 6.2, "centre_eV": -3.15, "lower_mark_eV": -6.0, "upper_mark_eV": -0.3}, "H 1s": {"electrons_per_atom": 0.4, "centre_eV": -8.82, "lower_mark_eV": -9.8, "upper_mark_eV": -5.9}, "P 3p": {"electrons_per_atom": 1.0, "centre_eV": -6.57, "lower_mark_eV": -7.9, "upper_mark_eV": -3.9}, "O 2p": {"electrons_per_atom": 5.1, "centre_eV": -4.91, "lower_mark_eV": -8.7, "upper_mark_eV": -2.1}}, "shares_within_0.3_eV_of_the_valence_band_top_percent": {"Fe 3d": 95, "O 2p": 3, "the rest": 1}, "shares_within_0.3_eV_of_the_conduction_band_bottom_percent": {"Fe 3d": 94, "O 2p": 2, "the rest": 3}, "shares_of_the_highest_filled_state_percent": {"Fe 3d": 93, "O 2p": 5, "the rest": 1}, "shares_of_the_lowest_empty_state_percent": {"Fe 3d": 49, "H 1s": 9, "O 2p": 1, "the rest": 40}}, "ground_state": {"method": "r²SCAN+U", "program": "our DFT code", "energy_above_hull_meV_per_atom": 0, "magnetic_order": "antiferromagnetic"}, "notes_on_the_results": {"notes": ["The remaining notes are on the crystal's structure and ground state.", "The electrons with a U may settle in several states, and this is the lowest that a search found in this cell."]}, "run_times": {"this_property": ["Our DFT code, r²SCAN+U single point with density of states (50 atoms, 54 k-points, 432-point k-mesh for the density of states, spin-polarised): 5.8 min on 16 vCPUs (AMD EPYC)."]}}